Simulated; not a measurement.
{"formula": "AuInZrTe3", "space_group": "Cmcm", "property": "Bader charges", "method": {"name": "r²SCAN+rVV10, with Bader's analysis of the density", "program": "our DFT code", "known_error": "In our tests on over 100 crystals, our DFT code's and VASP's mean charges of an element differed by 0.01 e in the median, and by about 0.3 e at most, in perchlorates, where our DFT code's match a calculation with all the electrons."}, "notes": ["Sites are numbered by element in the order of the structure's list, and are given only where an element's atoms differ by 0.05 e or more.", "A Bader charge is not an oxidation state: in a salt it's usually smaller, and in an alloy it also counts how the atoms share the space.", "Our own script averages the atoms' charges, and gives any maximum of the density on a bond between two like atoms of a non-metal or metalloid to those atoms.", "Electrons between the atoms, as in an electride, count as an atom's unless the density has a maximum there.", "The values leave out spin–orbit coupling."], "caution": "The crystal's structure or ground state is in some doubt; see the notes after the results.", "structure": {"cell": {"a": 4.094, "b": 14.965, "c": 10.829}, "sites": [["Au", "4c", 0, 0.4626, 0.25], ["In", "4c", 0, 0.767, 0.25], ["Zr", "4a", 0, 0, 0], ["Te", "4c", 0, 0.0849, 0.25], ["Te", "8f", 0, 0.3606, 0.0429]], "relaxed_in": "r²SCAN+rVV10", "starting_structure": "a calculated one from the Open Quantum Materials Database"}, "values": {"mean_charges_e": {"Au": -0.48, "In": 0.59, "Zr": 1.75, "Te": -0.62}, "charges_of_unlike_sites_e": {"Te1": -0.51, "Te2": -0.68}, "mean_basin_volumes_Å3": {"Au": 23.6, "In": 25.9, "Zr": 15.4, "Te": 33.6}}, "ground_state": {"method": "r²SCAN+rVV10", "program": "our DFT code", "energy_above_hull_meV_per_atom": 106, "magnetic_order": "none"}, "notes_on_the_results": {"notes": ["The remaining notes are on the crystal's structure and ground state.", "The ground state's bands, in r²SCAN+rVV10, touch or overlap only slightly, and that functional can close a real gap."]}, "run_times": {"this_property": ["Our DFT code, r²SCAN+rVV10 single point with Bader charges (12 atoms, 288 k-points): 27 s on 16 vCPUs (AMD EPYC)."]}}